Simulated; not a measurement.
{"formula": "BiZnF6", "space_group": "P-31c", "property": "Bader charges", "method": {"name": "r²SCAN, with Bader's analysis of the density", "program": "our DFT code", "known_error": "In our tests on over 100 crystals, our DFT code's and VASP's mean charges of an element differed by 0.01 e in the median, and by about 0.3 e at most, in perchlorates, where our DFT code's match a calculation with all the electrons."}, "notes": ["A Bader charge is not an oxidation state: in a salt it's usually smaller, and in an alloy it also counts how the atoms share the space.", "Our own script averages the atoms' charges, and gives any maximum of the density on a bond between two like atoms of a non-metal or metalloid to those atoms.", "Electrons between the atoms, as in an electride, count as an atom's unless the density has a maximum there.", "The values leave out spin–orbit coupling.", "The remaining notes are on the crystal's structure and ground state.", "Without a U, r²SCAN can turn an insulating oxide or halide with moments into a metal.", "r²SCAN can give a metal moments that are too large, or that the real one lacks, and can choose the wrong order."], "caution": "The crystal's structure or ground state is in some doubt; see the notes after the results.", "values": {"mean_charges_e": {"Bi": 2.57, "Zn": 1.59, "F": -0.69}, "mean_basin_volumes_Å3": {"Bi": 14.8, "Zn": 8.3, "F": 15.3}}, "structure": {"cell": {"a": 5.205, "c": 9.857}, "sites": [["Bi", "2b", 0, 0, 0], ["Zn", "2c", "1/3", "2/3", 0.25], ["F", "12i", 0.0352, 0.349, 0.1289]], "relaxed_in": "r²SCAN", "starting_structure": "a calculated one from the Alexandria database"}, "ground_state": {"method": "r²SCAN", "program": "our DFT code", "energy_above_hull_meV_per_atom": 61, "magnetic_order": "ferromagnetic", "kind_of_order_is_decided_in_this_method": false}, "notes_on_the_results": {"notes": ["The remaining notes are on the crystal's structure and ground state.", "Another structure of this formula, one from the Materials Project in space group R-3, lies 8 meV per atom below the crystal.", "The magnetic order is undecided, since no order with opposed spins was tried.", "By the formula's charges, its Bi has a partly filled s shell, so in the real crystal those ions may split into two valences, and have no moments. In our tests the lowest forms of BaBiO₃, SrBiO₃ and BiO₂ had two Bi sites and no moments."]}, "run_times": {"this_property": ["Our DFT code, r²SCAN single point with Bader charges (16 atoms, 500 k-points, spin-polarised): 46 s on 16 vCPUs (AMD EPYC)."]}}